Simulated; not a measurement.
{"formula": "TiAl", "space_group": "P4/mmm", "property": "the elastic constants, and the bulk, shear and Young's moduli", "method": {"name": "small strains, starting from the crystal as relaxed in LAK", "program": "VASP 6.6.1", "run_in": "LAK", "as_run": ["VASP strained the relaxed crystal, in LAK."], "in_general": "The cell is strained slightly along each independent direction, its atoms are relaxed, and the elastic constants are read from the stresses, in the ground state's own method and magnetic order. The moduli are Hill's means for a dense polycrystal at 0 K. They say how a perfect crystal gives at first, and nothing of when it yields or breaks. Our DFT code, VASP or ABINIT gives the forces and stresses, and our own scripts fit the constants to them. Outside our DFT code they also relax the atoms, and they correct VASP's stress for its cutoff."}, "notes": ["VASP strained the relaxed crystal, in LAK."], "values": {"bulk_modulus_in_GPa": 117, "shear_modulus_in_GPa": 82, "Young's_modulus_in_GPa": 199}, "structure": {"cell": {"a": 2.825, "c": 4.134}, "sites": [["Ti", "1a", 0, 0, 0], ["Al", "1d", 0.5, 0.5, 0.5]], "relaxed_in": "LAK", "starting_structure": "a calculated one from the Materials Project"}, "notes_on_the_results": {"notes": ["Elastic constants in GPa (atoms relaxed under strains of about 2%, x along a and y in the plane of a and b, averaged over magnetic domains): C₁₁ = 235, C₁₂ = 40.2, C₁₃ = 75.9, C₃₃ = 196, C₄₄ = 120, C₆₆ = 43.2.", "A polycrystal, by Hill's mean: bulk modulus 117 GPa, shear modulus 81.8 GPa, Young's modulus 199 GPa, Poisson's ratio 0.22."]}, "run_times": {"this_calculation": ["The learned potential PET-OMat, finite-difference Hessian to precondition DFT's relaxation, 7 runs (8 atoms): 8 to 10 s each on 4 vCPUs (AMD EPYC), summing to 63 s.", "VASP, LAK relaxation in a fixed cell for the elastic constants, 7 runs (8 atoms, 2,448 k-points, spin-polarised): from 18 min (2 steps) to 41 min (3 steps) on 32 vCPUs, summing to 3.7 h.", "Together these used 120 vCPU-hours."]}}